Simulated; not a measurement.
{"material": "Mo(110) on CdF₂(110) (fluorite structure)", "family": "metal films on oxides and halides", "design": {"metal": "Mo(110)", "substrate": "CdF2(110)"}, "interface": "Mo(110) on CdF₂(110) (fluorite structure)", "metal_structure": "bcc", "model": "A clean film on a clean face, at 0 K. It is strained to a common cell with at least six of its atoms to a layer, and never to a smaller one or a multiple of that, even where the two lattices match, so it usually meets the face at many different sites. The work of adhesion is the work to part them, or twice the metal's surface energy if that is less. The contact angle follows from it by the Young–Dupré equation.", "method": "r²SCAN+rVV10 with PAW at 450 eV, in the DFT code. The learned potential PET-MAD searched for the face's reconstruction and the film's placing, and DFT relaxed the lowest that it found, with the ceramic's lower half held and the film's outer layers rigid. There is no dipole correction. Each material's crystal and surface energy, and an insulator's band edges, were calculated once beforehand, and aren't among this design's timed runs.", "check_against_measurements": {"summary": "The work of adhesion was compared with published wetting, mostly read at second hand (Harding 1970, Ogino 1973, Li 1992, Gladkikh 2015, and others). Nearly all is of liquid drops, whose works were divided by 0.78, the median ratio of the liquids' measured tensions to the calculated surface energies. On 46 pairs, changes were 0.73 J/m² off, against 0.84 for predicting none, but changes of substrate alone were no better than predicting none, and Fe, Co and Ni on silica came out about 1 J/m² too low. So the least change is supported only for a change of metal. A single contact angle, fitted to all pairs, does better, at 0.60. Pairs that reacted in the laboratory were left out, though some are allowed here, such as Ti on MgO. The angle was not scored, and the height and the barrier are unchecked. Three pairs that were found later, on Y₂O₃ and BaTiO₃, were missed by 0.4 to 0.6 J/m², and leave those figures nearly as they are. Only 16 of the listed crystals were compared, so the rest are unchecked, as are films of Sb, Bi and compounds.", "properties": {"work of adhesion": {"bar": "missed, with an error in a change of 0.73 J/m² where at most 0.45 was allowed, and 73% of signs right where 80% were needed", "least_change_taken_as_resolved": "0.8 J/m²"}}, "failed": {"a work of adhesion's change between two substrates": "an error in a change of 0.68 J/m², against a bar of 0.45 and 0.60 for predicting no change"}}, "warnings": ["A barrier below about 1 eV may be no barrier at all, since r²SCAN's Fermi level stops near its own conduction edge, which lies up to 0.8 eV below HSE06's."], "caution": "Some of these results are doubtful; see the notes after them.", "work_of_adhesion_J_per_m2": 1.79, "work_to_part_J_per_m2": 1.79, "work_to_part_before_sides_relax_J_per_m2": 3.7, "work_to_part_by_PET_MAD_J_per_m2": 1.42, "given_back_as_sides_relax_J_per_m2": {"film": 0.11, "ceramic": 1.8}, "contact_angle_degrees": 118, "metal_surface_energy_J_per_m2": 3.37, "ceramic_surface_energy_mean_of_both_faces_J_per_m2": 0.84, "first_layer_above_highest_ceramic_atom_angstrom": 1.43, "first_layer_to_nearest_ceramic_atom": {"Mo–F": {"least_angstrom": 2.1, "mean_angstrom": 2.38, "film_atoms": 6, "film_atoms_near_the_least": 5, "near_means_within_angstrom": 0.35}, "Mo–Cd": {"least_angstrom": 2.76, "mean_angstrom": 3.02, "film_atoms": 6, "film_atoms_near_the_least": 4, "near_means_within_angstrom": 0.35}}, "in_the_top_angstrom_of_a_cell_of_the_bare_face": "2 F and 1 Cd", "area_angstrom2": 40.7, "film_principal_strains": [-0.0147, -0.0147], "angle_as_laid_between_film_shortest_in_plane_bond_and_face_shortest_repeat_degrees": 19.5, "k_mesh": [5, 4, 1], "electron_barrier_with_HSE06_edges_eV": 0.16, "ceramic_HSE06_gap_on_its_mesh_eV": 5.28, "barrier_range_over_the_middle_atoms_eV": 1.17, "barrier_definition": "The bulk's HSE06 conduction edge, lined up on the electrostatic potential at the slab's middle atoms, less the slab's r²SCAN+rVV10 Fermi level. The range is the span of those atoms' line-ups. That span is between single sites of a thin, relaxed slab, and isn't the mean's error. In 173 test designs the innermost atoms alone moved the mean by at most about 0.25 eV.", "bulk_HSE06_and_r2SCAN_edges_seconds_on_16_CPUs": 9, "crystals": ["CdF₂ is indexed in Fm-3m, with a = 5.364 Å, as DFT relaxed it. It started from the Crystallography Open Database's entry 9009006, which PET-MAD relaxed first."], "structure_relaxed_by_PET_MAD": {"cell_angstrom": [[0.0, 5.364, 0.0], [-7.586, 0.0, 0.0], [0.0, 0.0, 27.837]], "elements": ["F", "F", "F", "F", "Cd", "Cd", "F", "F", "F", "F", "Cd", "Cd", "F", "F", "F", "F", "Cd", "Cd", "F", "F", "F", "F", "Cd", "Cd", "F", "F", "F", "F", "Cd", "Cd", "Mo", "Mo", "Mo", "Mo", "Mo", "Mo", "Mo", "Mo", "Mo", "Mo", "Mo", "Mo", "Mo", "Mo", "Mo", "Mo", "Mo", "Mo", "Mo", "Mo", "Mo", "Mo", "Mo", "Mo"], "positions_angstrom": [[-1.897, 4.088, 5.5], [-5.69, 4.088, 5.5], [-1.898, 1.272, 5.5], [-5.691, 1.272, 5.5], [-3.794, 5.362, 5.67], [-0.001, 5.362, 5.67], [-3.794, 1.361, 7.457], [-0.0, 1.361, 7.457], [-3.794, 4.0, 7.458], [-0.0, 4.0, 7.458], [-1.897, 2.681, 7.365], [-5.69, 2.681, 7.365], [-1.897, 4.023, 9.329], [-5.69, 4.023, 9.329], [-1.897, 1.341, 9.329], [-5.69, 1.341, 9.329], [-3.793, 0.0, 9.329], [0.0, 0.0, 9.329], [-2.87, 0.679, 11.621], [-0.162, 1.395, 11.279], [-3.891, 3.528, 11.455], [-0.027, 4.076, 11.282], [-1.903, 2.69, 11.165], [-5.865, 2.622, 11.152], [-1.435, 3.628, 13.484], [-6.0, 2.965, 13.492], [-3.058, 1.933, 14.249], [-5.52, 0.469, 11.965], [-3.94, 4.922, 13.202], [0.118, 5.525, 13.107], [-3.706, 3.416, 15.743], [-3.793, 5.992, 15.774], [-6.255, 5.203, 15.719], [-8.772, 4.318, 15.485], [-6.345, 2.372, 15.448], [-8.752, 6.886, 15.588], [-2.472, 2.492, 17.847], [-2.476, 5.158, 17.845], [-5.036, 4.2, 17.868], [-7.558, 3.34, 17.752], [-5.03, 6.925, 17.859], [-7.541, 6.037, 17.824], [-3.754, 3.345, 20.114], [-3.754, 6.027, 20.114], [-6.283, 5.133, 20.114], [-8.812, 4.239, 20.114], [-6.283, 2.451, 20.114], [-8.812, 6.921, 20.114], [-2.49, 2.451, 22.337], [-2.49, 5.133, 22.337], [-5.019, 4.239, 22.337], [-7.548, 3.345, 22.337], [-5.019, 6.921, 22.337], [-7.548, 6.027, 22.337]]}, "structure_relaxed_by_DFT": {"cell_angstrom": [[0.0, 5.364, 0.0], [-7.586, 0.0, 0.0], [0.0, 0.0, 27.837]], "elements": ["F", "F", "F", "F", "Cd", "Cd", "F", "F", "F", "F", "Cd", "Cd", "F", "F", "F", "F", "Cd", "Cd", "F", "F", "F", "F", "Cd", "Cd", "F", "F", "F", "F", "Cd", "Cd", "Mo", "Mo", "Mo", "Mo", "Mo", "Mo", "Mo", "Mo", "Mo", "Mo", "Mo", "Mo", "Mo", "Mo", "Mo", "Mo", "Mo", "Mo", "Mo", "Mo", "Mo", "Mo", "Mo", "Mo"], "positions_angstrom": [[-1.897, 4.088, 5.5], [-5.69, 4.088, 5.5], [-1.898, 1.272, 5.5], [-5.691, 1.272, 5.5], [-3.794, 5.362, 5.67], [-0.001, 5.362, 5.67], [-3.794, 1.361, 7.457], [-0.0, 1.361, 7.457], [-3.794, 4.0, 7.458], [-0.0, 4.0, 7.458], [-1.897, 2.681, 7.365], [-5.69, 2.681, 7.365], [-1.897, 4.023, 9.329], [-5.69, 4.023, 9.329], [-1.897, 1.341, 9.329], [-5.69, 1.341, 9.329], [-3.793, 0.0, 9.329], [0.0, 0.0, 9.329], [-3.03, 0.726, 11.484], [-0.21, 1.355, 11.275], [-3.906, 3.54, 11.311], [-0.029, 4.028, 11.233], [-1.916, 2.69, 11.223], [-5.873, 2.582, 11.169], [-1.57, 3.735, 13.342], [-5.917, 2.791, 13.42], [-3.045, 1.924, 14.128], [-5.584, 0.374, 11.811], [-4.014, 4.908, 13.109], [0.15, 5.475, 13.086], [-3.717, 3.402, 15.631], [-3.784, 5.995, 15.637], [-6.258, 5.164, 15.646], [-8.77, 4.286, 15.422], [-6.314, 2.455, 15.456], [-8.759, 6.896, 15.549], [-2.476, 2.473, 17.778], [-2.478, 5.156, 17.761], [-5.017, 4.222, 17.802], [-7.555, 3.352, 17.746], [-5.018, 6.948, 17.789], [-7.536, 6.037, 17.764], [-3.752, 3.355, 20.028], [-3.752, 6.037, 20.028], [-6.281, 5.143, 20.028], [-8.81, 4.249, 20.028], [-6.281, 2.461, 20.028], [-8.81, 6.931, 20.028], [-2.488, 2.461, 22.251], [-2.488, 5.143, 22.251], [-5.017, 4.249, 22.251], [-7.545, 3.355, 22.251], [-5.017, 6.931, 22.251], [-7.545, 6.037, 22.251]]}, "notes_on_the_results": {"warnings": ["The ceramic's top, from which the height is taken, is at its highest F, and 0.97 Å above the bare face's. Of the atoms in its outer 1 Å, 3 of 4 F have risen by 0.19 to 0.97 Å, 2 of 2 Cd have risen by 0.10 to 0.12 Å and 1 of 4 F has sunk by 1.34 Å.", "The ceramic itself would cleave for less than the work of adhesion, at 1.69 J/m²."]}, "run_times": ["search of a film's placings with PET-MAD (54 atoms): 95 s on 16 vCPUs (AMD EPYC).", "r²SCAN+rVV10 relaxation of a slab, 6 runs (24 to 54 atoms): 20 to 515 s each on 16 vCPUs (AMD EPYC, Intel Xeon).", "r²SCAN+rVV10 levels of a slab (54 atoms): 56 s on 16 vCPUs (Intel Xeon)."]}